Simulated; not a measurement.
{"formula": "BaCa2PbCl8", "space_group": "P2/m", "property": "refractive index and optical absorption", "method": {"name": "r²SCAN+rVV10 by independent particles, moved to HSE06's gap, without excitons, local fields, phonons or spin–orbit coupling", "program": "dft", "known_error": "In our tests on 54 crystals with direct gaps over 1.2 eV, it missed the refractive index measured below the gap by 3% on average, while Abbe numbers were about a quarter too high, and absorption near the edge was often only half the measured."}, "notes": ["If p, d or f levels of Pb form a band edge, spin–orbit coupling mixes them, which can shrink the spread between polarisations.", "The onsets share the error of HSE06's gap. In our tests on ten halides of Tl or Pb, HSE06 without spin–orbit coupling missed the measured gap by 0.3 eV on average, either way.", "In our tests on five halides of Tl or Pb, HSE06's gap with the coupling was 0.4 to 1.0 eV narrower than the measured one.", "Coordinates of k are in the reciprocal axes of the conventional cell.", "The remaining notes are on the crystal's structure and ground state.", "Without spin–orbit coupling, the gap in r²SCAN+rVV10 of a halide of Tl or Pb is typically about 10% too narrow.", "With spin–orbit coupling a gap in r²SCAN+rVV10 is usually too narrow, so it needn't be nearer the real one than the gap without."], "caution": "Some of these results are doubtful; see the notes after them.", "values": {"refractive_index_at_long_wavelengths": 1.76, "electronic_permittivity": 3.09, "refractive_index_at_589_nm": 1.79, "refractive_index_at_589_nm_by_polarisation": {"at 3° from c": 1.77, "nearly perpendicular to the bc plane": 1.8, "along b": 1.81}, "birefringence_at_long_wavelengths": 0.032, "birefringence_at_589_nm": 0.033, "abbe_number": 32, "onset_of_direct_absorption_at_1_per_μm_eV": 5.39, "onset_above_band_gap_eV": 0.07, "onset_of_direct_absorption_at_10_per_μm_eV": 5.51, "direct_absorption_at_589_nm_per_μm": 0, "efficiency_of_an_ideal_solar_cell_0.5_μm_thick_by_direct_absorption_percent": 0.0}, "structure": {"cell": {"a": 6.528, "b": 8.654, "c": 6.506, "beta": 90.71}, "sites": [["Ba", "1a", 0, 0, 0], ["Ca", "2l", 0.5, 0.2546, 0.5], ["Pb", "1b", 0, 0.5, 0], ["Cl", "2m", 0.2715, 0, 0.6227], ["Cl", "2n", 0.2662, 0.5, 0.6413], ["Cl", "4o", 0.2663, 0.2622, 0.1528]], "relaxed_in": "r²SCAN+rVV10", "starting_structure": "a calculated one from the Alexandria database"}, "ground_state": {"method": "r²SCAN+rVV10", "program": "dft", "energy_above_hull_meV_per_atom": 74, "magnetic_order": "none"}, "notes_on_the_results": {"notes": ["Every transition is moved up by 0.63 eV, which makes the least direct gap 5.39 eV, as in HSE06. The band gap in HSE06 is 5.33 eV, and without phonons nothing is absorbed between the two.", "The transition across r²SCAN+rVV10's least direct gap, at the zone-boundary point k = (0.5, 0.5, 0), is allowed: its Kane energy 2|p|²/m is 1.81 eV, as a mean over polarisations.", "Some polarisation reaches 1 per μm at 5.39 eV, and at 5.54 eV all of them do, a spread of 0.14 eV. The first polarisation lies at 17° from c and the last along b, 90° apart.", "Up to 12 eV, the mean ε₂, smoothed by 0.1 eV, has peaks of 2.4 at 6.3 eV, 4.1 at 7.5 eV and 3.2 at 9.6 eV.", "Spin–orbit coupling, which is left out, narrows the least direct gap by 0.83 eV, and may move the onsets by as much."]}, "run_times": {"this_property": ["HSE06 single point with band energies (12 atoms, 16 k-points, bands at 6 k-points): 18 s on 16 vCPUs (Intel Xeon).", "r²SCAN+rVV10 single point with independent-particle optics (12 atoms, 54 k-points, 130 bands, k·p interpolation between the k-points): 1.7 min on 4 vCPUs (Intel Xeon).", "r²SCAN+rVV10 single point with independent-particle optics (12 atoms, 54 k-points, 1 k-point for the optics, 51 empty bands): 44 s on 4 vCPUs (Intel Xeon).", "Together these used 14 vCPU-minutes."]}}